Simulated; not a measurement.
{"formula": "CoHf3S6", "space_group": "R-3", "property": "band gap", "method": {"name": "HSE06, without phonons or spin–orbit coupling", "program": "dft", "known_error": "In our tests HSE06 left no gap in two magnets that are measured to have one of about 1 eV or more."}, "notes": ["The calculation keeps the crystal's symmetry, so it could miss a gap that needs orbitals or charges to order, or atoms to pair.", "The remaining notes are on the crystal's structure and ground state.", "Without a U, r²SCAN can turn an insulating sulfide or selenide with moments into a metal, as r²SCAN did GaV₄S₈ in our tests, though most such metals had no gap in HSE06 either.", "r²SCAN can give a metal moments that are too large, or that the real one lacks, and can choose the wrong order.", "r²SCAN puts the magnetic metals Cr, Fe and Co too low in energy beside many of their compounds, so this crystal's energy above the hull may be too high."], "caution": "The crystal's structure or ground state is in some doubt; see the notes after the results.", "structure": {"cell": {"a": 6.207, "c": 17.445}, "sites": [["Co", "3a", 0, 0, 0], ["Hf", "3b", 0, 0, 0.5], ["Hf", "6c", 0, 0, 0.1701], ["S", "18f", 0.0035, 0.3295, 0.081]], "relaxed_in": "r²SCAN", "starting_structure": "a calculated one from the Materials Project"}, "values": {"band_gap_eV": 0.0}, "ground_state": {"method": "r²SCAN", "program": "dft", "energy_above_hull_meV_per_atom": 57, "band_gap_eV": 0.0, "band_gap_with_spin_orbit_eV": 0.0, "magnetic_order": "ferromagnetic", "kind_of_order_is_decided_in_this_method": false}, "notes_on_the_results": {"notes": ["Neither spin has a gap at the Fermi level in HSE06.", "The remaining notes are on the crystal's structure and ground state.", "The magnetic order is undecided, since the lowest states are too close to rank with confidence."]}, "run_times": {"this_property": ["HSE06 single point with band energies, 2 runs (10 atoms, 98 k-points, bands at 5 k-points, spin-polarised): 62 to 78 s each on 16 vCPUs (AMD EPYC).", "PBEsol+U single point, 2 runs (10 atoms, 16 k-points, spin-polarised): 4 to 7 s each on 4 vCPUs.", "PBEsol+U search for the lowest filling of the orbitals (10 atoms, 16 k-points, spin-polarised, light settings): 14 s on 4 vCPUs (AMD EPYC).", "Together these used 39 vCPU-minutes."]}}